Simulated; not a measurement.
{"material": "amorphous SiO₂/largely crystalline HfO₂ with an oxide layer of 50% B and 50% Mo", "family": "dipole layers between amorphous silica and largely crystalline hafnia", "design": {"dopant": "Mo", "codopant": "B", "share": 50}, "added_cations_1e14_per_cm2": {"B": 3.63, "Mo": 3.63}, "method": "Learned potentials made this structure. NEP89 quenched the two films, and PET-MAD relaxed them, and then, with every mass set to 25 u, melted the middle of the stack at 5000 K, held it at 3200 K for 4.5 ps, cooled it to 1400 K in 9 ps and then to 100 K, and relaxed it. r²SCAN at 500 eV (PAW, Γ point, dipole correction) then relaxed it for up to 12 steps, towards 0.12 eV/Å. Atoms tagged 0 stayed where the potentials put them, and those tagged 2 moved as one body. The undoped stacks' and crystalline oxides' values were calculated beforehand in the DFT code, with the same PAW files. A threshold shift is the vacuum step of a blank, which is the same stack with a layer of HfO₂, less this stack's.", "check_against_measurements": "This method missed its check: for six elements, differences between mean shifts were 0.32 V off, where 0.25 was allowed and predicting no change gives 0.44. That supports a large change's direction, and not its size. The other quantities are unchecked. No measured shift was compared for B. No measured shift was compared for Mo.", "limits": "There is no silicon channel, gate metal or fixed charge, and the layer was put at the interface by hand. The potentials have no explicit long-range electrostatics. PET-MAD's energies favour large dipoles more than r²SCAN's do, so it probably exaggerates differences between layers. The slab's free faces can set its gap. The melt's height is fixed by an assumed volume for each oxide, which the added thickness mostly repeats.", "note": "This is one small glass. Its step scatters from glass to glass by 0.6 to 1.2 V, depending on the layer, so only the mean of many is a prediction. A state's shares are as the DFT code divides it among the atoms, and another division would give other shares.", "zero_of_the_shifts": "The blank only adds HfO₂ to HfO₂, which should shift nothing, yet its vacuum step lies 0.26 ± 0.05 V from that of the stack with no layer, for an unknown cause. So the zero of these shifts is unsure by about that much, and those from the blank were mostly more negative than the measured ones. This layer's mean shift is negative from the blank and positive from the stack with no layer, so the calculation doesn't show which way it moves a threshold.", "threshold_shift_of_all_cells_V": {"mean": -0.224, "standard_error": 0.072, "cells": 122, "mean_from_the_stack_with_no_layer": 0.048}, "r2SCAN": {"vacuum_step_hafnia_less_silica_eV": -1.018, "slab_gap_eV": 2.357, "highest_filled_state_shares": {"Si": 0.0, "O": 0.96, "Hf": 0.04, "B": 0.0, "Mo": 0.0}, "lowest_empty_state_shares": {"Si": 0.01, "O": 0.38, "Hf": 0.02, "B": 0.02, "Mo": 0.58}, "threshold_shift_V": -0.583, "largest_force_left_eV_per_angstrom": 0.563, "dopants": {"B": {"effective_coordination_number": 2.98, "oxygen_bond_angstrom": 1.377, "share_of_its_oxygens_on_Si": 0.2, "share_of_its_oxygens_on_Hf": 0.4}, "Mo": {"effective_coordination_number": 3.95, "oxygen_bond_angstrom": 1.797, "share_of_its_oxygens_on_Si": 0.17, "share_of_its_oxygens_on_Hf": 0.5}}, "Si_O_Si_bridges": 45, "oxygens_on_one_Si": 6, "O_O_bonds": 0}, "structure_from_the_learned_potentials": {"cell_angstrom": [10.5, 10.5, 30.0], "elements": "Si Si Si Si O Si O O O O O O O O Si O Si O O O O Si Si O Si O Si Si O Si O Si O O Si O O Si Si O Si O O O Si O Si O O O O O O O O Si O O O Si O O O O O O Si O O O Si O O O O Hf Hf Hf O O Hf O Hf O Hf O O Hf O O Hf Hf O O Hf Hf O O Hf Hf O O O O Hf O O Hf O Hf O O Hf O O O O O O O Hf O O O O Hf Hf O O O O O Hf Hf O O O O O O O O Hf Hf O O B B O Mo O O O B O Mo B O O O O Mo O O Mo O O O O O", "tags": "10110101010010101001100110010000001010010001110011011111001011010101111012222222211112211112212111111122111221212121221211121121221112221212222211111111111111111111111111", "positions_angstrom": [[4.841, 0.954, 10.944], [0.029, 0.477, 6.471], [1.588, 3.816, 10.964], [1.694, 1.014, 10.236], [0.359, 4.674, 5.832], [8.819, 1.112, 13.537], [9.82, 3.483, 7.854], [10.416, 0.756, 13.845], [0.684, 6.24, 8.041], [3.666, 10.229, 16.767], [0.181, 1.954, 5.82], [3.672, 9.9, 8.123], [0.081, 7.483, 10.245], [10.15, 7.222, 5.843], [4.539, 3.812, 9.772], [7.643, 7.976, 5.921], [10.376, 6.072, 9.409], [6.54, 6.491, 7.719], [8.519, 3.264, 5.551], [4.946, 10.118, 10.09], [0.863, 9.21, 12.323], [5.299, 6.483, 8.731], [2.772, 0.63, 7.522], [0.855, 8.262, 20.535], [7.509, 9.972, 11.348], [7.267, 3.893, 7.773], [9.726, 9.904, 8.992], [0.576, 5.401, 12.916], [4.418, 3.445, 8.222], [9.18, 8.419, 6.347], [9.658, 9.838, 5.672], [4.358, 3.107, 6.652], [4.987, 6.878, 5.64], [2.139, 1.494, 8.75], [8.453, 3.899, 11.843], [1.559, 10.446, 6.68], [8.6, 10.439, 12.423], [0.732, 6.16, 6.412], [6.57, 6.749, 6.13], [5.013, 7.852, 9.462], [3.713, 6.039, 6.303], [9.44, 8.628, 7.966], [3.912, 6.239, 7.907], [5.165, 2.492, 10.511], [3.916, 9.034, 9.519], [1.336, 6.718, 12.291], [8.556, 4.02, 8.728], [9.779, 0.637, 7.916], [3.081, 4.003, 10.411], [6.034, 8.65, 18.045], [2.232, 6.563, 5.91], [9.634, 4.962, 12.286], [5.385, 5.225, 9.801], [0.32, 5.644, 14.498], [8.457, 3.398, 10.253], [0.434, 9.708, 13.819], [7.074, 5.351, 5.48], [8.817, 5.601, 9.051], [8.524, 2.566, 12.798], [9.993, 3.36, 6.243], [0.648, 4.854, 10.152], [0.959, 2.315, 10.847], [3.708, 4.437, 5.955], [0.609, 10.259, 9.91], [3.584, 1.677, 6.563], [7.633, 6.925, 13.937], [7.146, 3.866, 6.149], [1.573, 4.179, 12.545], [2.622, 8.461, 10.403], [8.372, 10.027, 9.923], [1.264, 8.012, 11.29], [5.812, 2.971, 5.918], [6.066, 3.184, 18.676], [0.795, 6.808, 24.467], [7.799, 6.808, 24.46], [4.298, 0.189, 22.989], [6.048, 2.854, 24.09], [7.798, 0.191, 22.991], [6.048, 4.324, 22.697], [9.55, 6.853, 22.504], [9.547, 2.853, 24.096], [6.087, 0.487, 18.92], [4.311, 9.896, 18.967], [7.807, 3.032, 20.586], [9.543, 8.343, 16.52], [6.049, 6.852, 22.504], [9.548, 4.324, 22.706], [2.644, 7.119, 20.361], [6.053, 5.628, 18.887], [0.762, 9.715, 17.043], [7.823, 9.81, 19.044], [7.798, 5.439, 22.987], [7.794, 4.001, 24.517], [9.633, 8.4, 18.658], [0.798, 5.441, 22.992], [7.708, 4.513, 19.16], [2.965, 3.531, 18.661], [7.684, 8.219, 20.293], [0.996, 4.694, 19.048], [2.66, 1.97, 20.445], [9.849, 8.823, 14.612], [4.387, 5.578, 16.925], [2.544, 1.605, 22.507], [2.547, 9.577, 22.706], [9.547, 1.823, 20.412], [0.798, 0.532, 20.902], [7.698, 7.605, 16.701], [0.796, 0.191, 22.993], [6.05, 1.601, 22.507], [5.954, 6.937, 20.367], [2.544, 6.855, 22.509], [9.08, 2.809, 18.447], [4.298, 5.44, 22.988], [4.548, 2.975, 16.581], [4.3, 6.806, 24.462], [4.247, 5.878, 20.919], [9.547, 9.576, 22.701], [4.299, 3.999, 24.515], [4.323, 0.41, 20.811], [6.049, 9.573, 22.7], [6.024, 1.889, 20.433], [6.443, 9.432, 15.781], [7.79, 5.75, 20.841], [0.797, 1.559, 24.467], [0.731, 7.136, 16.322], [9.552, 7.092, 20.346], [2.548, 2.853, 24.093], [7.82, 0.461, 20.825], [7.796, 9.25, 24.517], [0.795, 9.251, 24.518], [2.554, 8.649, 18.467], [2.562, 0.604, 18.992], [0.849, 9.787, 19.207], [2.546, 8.104, 24.094], [4.298, 9.248, 24.516], [0.798, 4.001, 24.52], [9.571, 5.54, 19.008], [7.798, 1.558, 24.466], [0.816, 2.994, 20.176], [4.297, 1.557, 24.462], [2.548, 4.326, 22.704], [9.547, 1.604, 22.51], [6.048, 8.102, 24.09], [9.547, 8.102, 24.09], [9.335, 2.59, 15.389], [1.858, 9.504, 14.725], [1.132, 6.126, 15.494], [3.41, 6.225, 16.238], [0.509, 4.24, 17.058], [6.8, 6.735, 12.493], [6.27, 0.559, 11.728], [8.026, 4.657, 16.906], [4.362, 2.931, 20.705], [6.66, 8.488, 16.817], [3.119, 0.878, 11.127], [2.422, 9.082, 16.441], [7.518, 10.301, 15.739], [2.4, 5.589, 15.604], [8.38, 10.161, 16.852], [2.342, 6.05, 18.768], [7.121, 8.377, 11.551], [9.375, 3.535, 16.795], [9.603, 0.381, 19.045], [5.16, 6.752, 12.884], [4.549, 3.987, 17.903], [4.41, 8.303, 20.203], [0.83, 5.738, 20.857], [7.76, 0.673, 14.721], [3.5, 7.602, 16.145], [7.164, 4.909, 12.0]]}, "structure_after_r2SCAN": {"cell_angstrom": [10.5, 10.5, 30.0], "elements": "Si Si Si Si O Si O O O O O O O O Si O Si O O O O Si Si O Si O Si Si O Si O Si O O Si O O Si Si O Si O O O Si O Si O O O O O O O O Si O O O Si O O O O O O Si O O O Si O O O O Hf Hf Hf O O Hf O Hf O Hf O O Hf O O Hf Hf O O Hf Hf O O Hf Hf O O O O Hf O O Hf O Hf O O Hf O O O O O O O Hf O O O O Hf Hf O O O O O Hf Hf O O O O O O O O Hf Hf O O B B O Mo O O O B O Mo B O O O O Mo O O Mo O O O O O", "tags": "10110101010010101001100110010000001010010001110011011111001011010101111012222222211112211112212111111122111221212121221211121121221112221212222211111111111111111111111111", "positions_angstrom": [[4.854, 0.974, 10.94], [0.029, 0.477, 6.471], [1.583, 3.821, 10.952], [1.705, 1.011, 10.233], [0.359, 4.674, 5.832], [9.076, 1.362, 13.346], [9.82, 3.483, 7.854], [10.69, 1.035, 13.522], [0.684, 6.24, 8.041], [4.153, 10.904, 16.272], [0.181, 1.954, 5.82], [3.672, 9.9, 8.123], [0.118, 7.501, 10.228], [10.15, 7.222, 5.843], [4.532, 3.825, 9.766], [7.643, 7.976, 5.921], [10.377, 6.079, 9.406], [6.54, 6.491, 7.719], [8.519, 3.264, 5.551], [5.015, 10.168, 10.041], [1.007, 9.284, 12.222], [5.299, 6.483, 8.731], [2.772, 0.63, 7.522], [1.461, 9.261, 20.24], [7.554, 10.086, 11.366], [7.267, 3.893, 7.773], [9.726, 9.904, 8.992], [0.693, 5.535, 12.873], [4.418, 3.445, 8.222], [9.18, 8.419, 6.347], [9.658, 9.838, 5.672], [4.358, 3.107, 6.652], [4.987, 6.878, 5.64], [2.139, 1.494, 8.75], [8.543, 4.131, 11.807], [1.559, 10.446, 6.68], [8.699, 10.661, 12.324], [0.732, 6.16, 6.412], [6.57, 6.749, 6.13], [5.075, 7.872, 9.45], [3.713, 6.039, 6.303], [9.44, 8.628, 7.966], [3.912, 6.239, 7.907], [5.158, 2.512, 10.511], [3.991, 9.062, 9.493], [1.512, 6.776, 12.196], [8.556, 4.02, 8.728], [9.779, 0.637, 7.916], [3.072, 4.018, 10.398], [6.41, 9.209, 18.015], [2.232, 6.563, 5.91], [9.704, 5.228, 12.264], [5.376, 5.233, 9.804], [0.579, 5.86, 14.466], [8.467, 3.481, 10.274], [0.746, 10.003, 13.655], [7.074, 5.351, 5.48], [8.817, 5.601, 9.051], [8.72, 2.826, 12.74], [9.993, 3.36, 6.243], [0.63, 4.838, 10.132], [0.978, 2.312, 10.849], [3.708, 4.437, 5.955], [0.614, 10.261, 9.892], [3.584, 1.677, 6.563], [7.856, 7.046, 14.04], [7.146, 3.866, 6.149], [1.559, 4.216, 12.524], [2.691, 8.486, 10.328], [8.365, 10.041, 9.91], [1.347, 8.062, 11.209], [5.812, 2.971, 5.918], [6.879, 3.976, 18.211], [1.394, 7.866, 24.092], [8.397, 7.866, 24.084], [4.897, 1.247, 22.614], [6.646, 3.912, 23.714], [8.396, 1.249, 22.616], [6.646, 5.382, 22.322], [10.148, 7.911, 22.129], [10.145, 3.911, 23.721], [6.704, 1.264, 18.557], [4.869, 10.794, 18.698], [8.429, 4.036, 20.232], [10.043, 8.79, 16.454], [6.647, 7.91, 22.129], [10.147, 5.382, 22.33], [3.211, 8.086, 19.998], [6.551, 6.419, 18.596], [1.286, 10.266, 16.741], [8.493, 10.713, 18.781], [8.397, 6.497, 22.611], [8.392, 5.059, 24.142], [10.215, 9.32, 18.463], [1.397, 6.499, 22.617], [8.303, 5.465, 18.719], [3.254, 4.398, 18.442], [8.267, 9.194, 20.043], [1.566, 5.625, 18.703], [3.185, 2.936, 19.999], [10.155, 9.229, 14.54], [4.752, 5.983, 16.586], [3.143, 2.663, 22.132], [3.145, 10.635, 22.33], [10.151, 2.83, 20.041], [1.432, 1.538, 20.512], [8.17, 8.153, 16.808], [1.394, 1.249, 22.617], [6.648, 2.659, 22.131], [6.515, 7.919, 19.927], [3.142, 7.913, 22.133], [9.725, 3.754, 18.126], [4.896, 6.498, 22.613], [4.904, 3.334, 16.785], [4.898, 7.864, 24.087], [4.828, 6.862, 20.54], [10.145, 10.634, 22.325], [4.897, 5.057, 24.14], [4.913, 1.504, 20.433], [6.647, 10.631, 22.325], [6.734, 2.799, 19.98], [6.877, 9.875, 15.755], [8.381, 6.735, 20.432], [1.396, 2.617, 24.092], [1.065, 7.508, 16.13], [10.129, 7.996, 20.038], [3.146, 3.911, 23.717], [8.427, 1.478, 20.463], [8.395, 10.308, 24.142], [1.393, 10.309, 24.142], [3.176, 9.516, 18.197], [3.131, 1.5, 18.601], [1.434, 10.702, 18.871], [3.145, 9.162, 23.718], [4.897, 10.306, 24.141], [1.396, 5.059, 24.144], [10.157, 6.534, 18.59], [8.396, 2.616, 24.091], [1.332, 4.007, 19.974], [4.895, 2.615, 24.086], [3.146, 5.384, 22.328], [10.146, 2.662, 22.135], [6.646, 9.16, 23.714], [10.145, 9.16, 23.715], [9.942, 3.142, 15.2], [2.239, 9.925, 14.422], [1.494, 6.503, 15.319], [3.829, 6.751, 15.934], [1.192, 4.926, 16.777], [6.916, 6.895, 12.656], [6.268, 0.601, 11.755], [8.675, 5.467, 16.477], [5.043, 3.937, 19.844], [7.106, 8.997, 16.832], [3.14, 0.86, 11.114], [2.959, 9.69, 16.14], [7.93, 10.76, 15.64], [2.824, 6.203, 15.193], [8.858, 10.692, 16.673], [2.89, 6.985, 18.409], [7.202, 8.507, 11.684], [10.024, 4.332, 16.407], [10.217, 1.323, 18.693], [5.312, 6.905, 13.186], [5.063, 4.614, 17.853], [4.923, 9.338, 20.054], [1.394, 6.737, 20.5], [8.097, 1.128, 14.619], [3.954, 8.141, 15.95], [7.245, 5.115, 12.006]]}, "run_times": ["melt and quench of 2 cells with the learned potential PET-MAD, 64 runs (170 atoms): 2,168 to 5,358 s each on 4 vCPUs (AMD EPYC, Intel Xeon).", "r²SCAN relaxation, 128 runs (170 atoms): 112 to 1,341 s each on 16 vCPUs (AMD EPYC, Intel Xeon).", "HSE06 single point, 4 runs (170 atoms): 652 to 922 s each on 16 vCPUs (AMD EPYC, Intel Xeon)."]}